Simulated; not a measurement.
{"formula": "NiTi4O4(PO4)4", "space_group": "P2_1/c", "property": "relaxed structure and formation energy", "method": {"name": "r²SCAN+U (U = 2.4 eV on Ni and 1.4 eV on Ti)", "program": "dft", "known_error": "On oxides and halides with a U in our tests, it missed measured formation enthalpies by 0.03 eV per atom and volumes by 1% on average. Its competing phases and elements may have used any of our builds. Put on one zero, their energies agreed within 0.13 meV per atom in nine of ten, but about one magnetic run in fifty ended in another state."}, "notes": ["A learned potential took the relaxation's first steps, and DFT finished it. No distortion of lower symmetry was looked for, except any that an order of spins or orbitals brings, so the crystal may be unstable against one.", "The hull is built from a list of measured and predicted phases of these elements, in the same method. Most of those were relaxed by a learned potential and then loosely by DFT, which in a few left the potential's cell as it was.", "The energies of the metals with a U, and of O₂, F₂ and Cl₂, each have a shift that is fitted to measured formation enthalpies.", "A label such as Ti1 counts that element's sites, in the structure's order.", "The formation energy is relative to Ni's fitted energy, Ti's fitted energy, black P (measured enthalpies usually start from red P or else from white P, which lies higher) and O₂'s fitted energy.", "In our tests on oxides, the gap in r²SCAN with a U missed measured ones by 0.5 eV on average, and was about as often too wide as too narrow.", "r²SCAN+U can choose the wrong magnetic order, or give one to a crystal that really has none."], "caution": "Some of these results are doubtful; see the notes after them.", "values": {"formation_energy_eV_per_atom": -2.628, "energy_above_hull_meV_per_atom": 68, "band_gap_eV": 1.09, "density_g_per_cm3": 3.31, "volume_Å3_per_atom": 12.0, "magnetic_order": "ferromagnetic", "kind_of_order_is_decided_in_this_method": false, "net_moment_μB_per_formula_unit": 4.0, "dimensions_of_bonding": 3, "is_polar": false, "nearest_neighbours_Å": {"P–O": 1.52, "Ti–O": 1.76, "Ni–O": 1.98}, "neighbours": {"Ni": "6 O (2 at 1.98, 2 at 2.05 and 2 at 2.11 Å) [NiO₆ octahedron, angles 78 to 102°]", "Ti1 and Ti2": "6 O at 1.76 to 2.20 Å [TiO₆ octahedron, uneven bonds, angles 72 to 101°]", "P1 and P2": "4 O at 1.52 to 1.56 Å", "O1": "1 Ni at 1.98 Å and 2 Ti at 2.17 and 2.20 Å", "O2, O4, O5, O7, O8 and O9": "1 P at 1.52 to 1.54 Å and 1 Ti at 1.88 to 1.96 Å (P–O–Ti 142 to 151°)", "O3 and O6": "1 P at 1.54 to 1.56 Å, 1 Ni at 2.05 to 2.11 Å and 1 Ti at 2.06 to 2.10 Å", "O10": "2 Ti at 1.76 and 1.82 Å (148° apart)"}, "shortest_distances_of_other_pairs_Å": {"Ni–Ti": 2.91, "Ti–Ti": 3.45}, "lowest_mixture_of_other_formulas": [{"formula": "NiTi2O2(PO4)2", "space_group": "P2_1/c", "share_of_atoms": 0.517, "formation_energy_eV_per_atom": -2.706, "structure_is_from": "the Materials Project"}, {"formula": "Ti2O(PO4)2", "space_group": "C2/m", "share_of_atoms": 0.448, "formation_energy_eV_per_atom": -2.893, "structure_is_by_analogy": true}, {"formula": "O2", "share_of_atoms": 0.035}], "energy_above_that_mixture_meV_per_atom": 68}, "structure": {"cell": {"a": 7.474, "b": 7.312, "c": 14.719, "beta": 120.1}, "sites": [["Ni", "2a", 0, 0, 0], ["Ti", "4e", 0.2633, 0.2411, 0.3772], ["Ti", "4e", 0.2856, 0.7179, 0.1325], ["P", "4e", 0.0005, 0.128, 0.6274], ["P", "4e", 0.4908, 0.1166, 0.1209], ["O", "4e", 0.007, 0.1633, 0.8944], ["O", "4e", 0.086, 0.246, 0.7257], ["O", "4e", 0.0927, 0.7457, 0.4698], ["O", "4e", 0.1667, 0.4999, 0.88], ["O", "4e", 0.1747, 0.016, 0.6268], ["O", "4e", 0.3153, -0.0061, 0.116], ["O", "4e", 0.3405, 0.4981, 0.3781], ["O", "4e", 0.394, 0.2525, 0.5281], ["O", "4e", 0.4145, 0.7346, 0.2793], ["O", "4e", 0.505, 0.6632, 0.1228]], "relaxed_in": "r²SCAN+U (U = 2.4 eV on Ni and 1.4 eV on Ti)", "before_relaxation": {"source": "a calculated one from the Alexandria database", "space_group": "P2_1/c", "cell": {"a": 7.444, "b": 7.286, "c": 14.844, "beta": 119.11}, "sites": [["Ni", "2a", 0, 0, 0], ["Ti", "4e", 0.2686, 0.2406, 0.381], ["Ti", "4e", 0.275, 0.7228, 0.1344], ["P", "4e", 0.0009, 0.1339, 0.6304], ["P", "4e", 0.4928, 0.1215, 0.1198], ["O", "4e", 0.0034, 0.1584, 0.9014], ["O", "4e", 0.089, 0.2444, 0.7304], ["O", "4e", 0.0934, 0.7332, 0.4644], ["O", "4e", 0.1707, 0.5048, 0.88], ["O", "4e", 0.1719, 0.0179, 0.6256], ["O", "4e", 0.3133, 0.0013, 0.1149], ["O", "4e", 0.3403, 0.5004, 0.3818], ["O", "4e", 0.4025, 0.2418, 0.5306], ["O", "4e", 0.408, 0.7344, 0.2785], ["O", "4e", 0.4997, 0.6722, 0.1213]]}}, "notes_on_the_results": {"notes": ["Another state ties with parallel spins, which are shown by convention.", "Through its 6 O, Ni shares faces with 2 Ti, and corners with 2 Ti and 4 P. Through its 6 O, Ti1 shares corners with 1 Ni, 2 Ti (Ti–O–Ti 135 to 148°) and 4 P. Through its 6 O, Ti2 shares a face with 1 Ni, and corners with 2 Ti (Ti–O–Ti 135 to 148°) and 4 P. Through its 4 O, each P shares corners with 1 Ni and 4 Ti.", "No other structure of this formula was found to lie lower.", "The magnetic order is undecided, since the lowest states are too close to rank with confidence. The spins lie 7.3 Å or more apart and hardly couple, so they would be paramagnetic at all but the lowest temperatures.", "Occupations of the d shells' natural orbitals, out of 1 for each spin, with U = 2.4 eV on Ni and 1.4 eV on Ti: Ni, majority 1.00 × 4, 0.99 and minority 1.00, 0.99, 0.91, 0.19, 0.13; Ti1, 0.28, 0.27, 0.18, 0.16 × 2 in both spins; Ti2, 0.29, 0.26, 0.19, 0.18, 0.14 in both spins.", "Whether the band gap is direct is left open, since the calculated cell is nearly 2 copies of a smaller one, whose bands it folds together."]}, "run_times": {"relaxation_and_ground_state": ["The learned potential PET-OMat, first guess at the structure, which DFT may not use (58 atoms): 15 s on 4 vCPUs (AMD EPYC).", "r²SCAN+U single point, 17 runs: from 14 s (58 atoms, 18 k-points, light settings) to 4.3 min (116 atoms, 32 k-points, spin-polarised) on 16 vCPUs, summing to 17 min.", "r²SCAN+U search for the lowest filling of the orbitals (58 atoms, 4 k-points, spin-polarised, light settings): 11 min on 4 vCPUs (Intel Xeon).", "r²SCAN+U relaxation, 2 runs (58 atoms): 46 s (18 k-points, 11 steps) and 90 s (36 k-points, spin-polarised, 9 steps) on 16 vCPUs.", "r²SCAN+U single point with band energies, 2 runs (58 atoms, 60 k-points, spin-polarised): 72 s (bands at 44 k-points) and 2.3 min (bands at 29 k-points) on 16 vCPUs.", "Together these used 6.9 vCPU-hours."]}}